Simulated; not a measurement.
{"formula": "Au2SiS3", "space_group": "Cmc2_1", "property": "effective masses", "method": {"name": "r²SCAN+rVV10 without spin–orbit coupling or phonons, as the bare bands' conductivity masses, averaged over each edge's carriers at 300 K", "program": "The DFT code and BoltzTraP2 26.3.1", "known_error": "In our tests against HSE06 with spin–orbit coupling, r²SCAN's mean masses were 8% off for the electrons of 12 semiconductors and 13% off for the holes of nine, which were mostly too light."}, "notes": ["The layers lie in the bc plane.", "A carrier's mass is the harmonic mean over directions.", "The distance to the next band is the least at one k-point, among the states within 0.1 eV of the edge.", "Spin–orbit coupling on its heavy atoms can change the masses markedly.", "Coordinates of k are in the reciprocal axes of the conventional cell.", "The remaining notes are on the crystal's structure and ground state.", "The gap in r²SCAN+rVV10 is typically 20 to 30% too narrow, by our tests.", "With spin–orbit coupling a gap in r²SCAN+rVV10 is usually too narrow, so it needn't be nearer the real one than the gap without."], "caution": "The crystal's structure or ground state is in some doubt; see the notes after the results.", "structure": {"cell": {"a": 11.635, "b": 7.799, "c": 5.9}, "sites": [["Au", "8b", 0.1338, 0.0064, 0], ["Si", "4a", 0, 0.3621, 0.3359], ["S", "4a", 0, 0.3838, 0.7034], ["S", "8b", 0.1561, 0.2297, 0.2591]], "relaxed_in": "r²SCAN+rVV10", "starting_structure": "a calculated one from the Alexandria database"}, "values": {"electron_mass_mₑ": 0.47, "electron_masses_by_direction_mₑ": {"along a": 0.3, "along b": 0.44, "along c": 1.4}, "electron_mass_within_layers_mₑ": 0.67, "electron_density_of_states_mass_mₑ": 0.85, "effective_density_of_conduction_states_at_300_K_per_cm3": 2e+19, "conduction_bottom_at": "near k = (1, 0.25, 0)", "distance_to_the_next_conduction_band_eV": 0.91, "hole_mass_mₑ": 0.65, "hole_masses_by_direction_mₑ": {"along c": 0.42, "along a": 0.67, "along b": 1.4}, "hole_mass_within_layers_mₑ": 0.65, "hole_density_of_states_mass_mₑ": 0.7, "effective_density_of_valence_states_at_300_K_per_cm3": 1.5e+19, "valence_top_at": "Γ", "distance_to_the_next_valence_band_eV": 0.67}, "ground_state": {"method": "r²SCAN+rVV10", "program": "dft", "energy_above_hull_meV_per_atom": 67, "magnetic_order": "none"}, "notes_on_the_results": {"notes": ["The remaining notes are on the crystal's structure and ground state.", "Another structure of this formula, one built by analogy with a form of Ag₂SiS₃, in space group Pnnm, lies 7 meV per atom below the crystal."]}, "run_times": {"this_property": ["r²SCAN+rVV10 single point with band energies, 6 runs (12 atoms, 36 k-points): from 15 s (bands at 45 k-points) to 25 s (bands at 320 k-points) on 16 vCPUs (AMD EPYC), summing to 2.0 min.", "r²SCAN+rVV10 single point with band energies (12 atoms, 36 k-points, bands at 1 k-point): 10 s on 4 vCPUs (AMD EPYC).", "BoltzTraP2, band interpolation and Boltzmann transport (12 atoms, 3 bands, 741 irreducible k-points): 16 s on 4 vCPUs (AMD EPYC).", "Together these used 33 vCPU-minutes."]}}